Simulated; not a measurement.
{"formula": "K2Cu(C2O4)2·4H2O", "space_group": "P2_1/c", "property": "refractive index and optical absorption", "method": {"name": "r²SCAN+rVV10 by independent particles, moved to HSE06's gap, without excitons, local fields, phonons or spin–orbit coupling", "program": "dft", "known_error": "We have no test on magnets, and in our tests on 54 other crystals with direct gaps over 1.2 eV, it missed the refractive index measured below the gap by 3% on average."}, "notes": ["In a magnet one shift for all transitions is crude, and those within an ion's own shell, which colour many such crystals, are missing. Local fields would lower the index and the absorption most for light polarised perpendicular to its layers. In our tests on four layered semiconductors, that index less the one within the layers was 0.2 to 0.6 too high, so a large birefringence may be half the real one, and a small one many times too small or of the wrong sign.", "The onsets share the error of HSE06's gap. In our tests on nine magnetic oxides of copper, HSE06's gap was always wider than the measured one, by 1.4 eV on average.", "The remaining notes are on the crystal's structure and ground state.", "r²SCAN binds monovalent Cu in oxides too weakly against divalent Cu and the metal, by about 0.1 eV for each Cu atom in our test against measurement. So it makes Cu₂O unstable against CuO and Cu, though the real one is stable.", "Without a U, the gap in r²SCAN+rVV10 of a compound with moments on an open d shell can be several times too narrow.", "r²SCAN+rVV10 can choose the wrong magnetic order, or give one to a crystal that really has none."], "caution": "The crystal's structure or ground state is in some doubt; see the notes after the results.", "values": {"refractive_index_at_long_wavelengths": 1.57, "electronic_permittivity": 2.45, "refractive_index_at_589_nm": 1.58, "refractive_index_at_589_nm_by_polarisation": {"perpendicular to the bc plane": 1.49, "along b": 1.54, "along c": 1.71}, "birefringence_at_long_wavelengths": 0.199, "birefringence_at_589_nm": 0.218, "abbe_number": 45, "onset_of_direct_absorption_at_1_per_μm_eV": 4.89, "onset_above_band_gap_eV": 0.64, "onset_of_direct_absorption_at_10_per_μm_eV": 5.3, "direct_absorption_at_589_nm_per_μm": 0, "efficiency_of_an_ideal_solar_cell_0.5_μm_thick_by_direct_absorption_percent": 0.0}, "structure": {"cell": {"a": 3.62, "b": 14.582, "c": 11.067, "beta": 105.61}, "sites": [["K", "4e", 0.2548, 0.1361, 0.5114], ["Cu", "2a", 0, 0, 0], ["H", "4e", 0.1768, 0.7125, 0.3379], ["H", "4e", 0.3562, 0.6814, 0.4723], ["H", "4e", 0.4697, 0.1289, 0.2588], ["H", "4e", 0.4733, 0.7321, 0.2007], ["C", "4e", 0.0558, 0.523, 0.7474], ["C", "4e", 0.2208, 0.0977, 0.8243], ["O", "4e", 0.139, 0.5196, 0.8625], ["O", "4e", 0.1798, 0.0319, 0.1761], ["O", "4e", 0.1913, 0.7289, 0.4242], ["O", "4e", 0.2978, 0.0926, 0.9444], ["O", "4e", 0.3562, 0.1547, 0.7663], ["O", "4e", 0.3477, 0.6722, 0.1902]], "relaxed_in": "r²SCAN+rVV10", "starting_structure": "a calculated one from the Materials Project"}, "ground_state": {"method": "r²SCAN+rVV10", "program": "dft", "energy_above_hull_meV_per_atom": 51, "magnetic_order": "ferromagnetic", "kind_of_order_is_decided_in_this_method": false}, "notes_on_the_results": {"notes": ["Every transition is moved up by 2.15 eV, which makes the least direct gap 4.57 eV, as in HSE06. The band gap in HSE06 is 4.25 eV, and without a phonon or the flip of a spin nothing is absorbed between the two.", "The transition across r²SCAN+rVV10's least direct gap, at Γ, is forbidden or nearly so: its Kane energy 2|p|²/m is under 0.01 eV. The first transition at that point whose mean Kane energy is 1 eV or more lies 0.76 eV higher.", "Direct absorption that is under 1 per μm, but can still matter in a thick piece, begins at the least direct gap of 4.57 eV.", "Some polarisation reaches 1 per μm at 4.87 eV, and at 6.07 eV all of them do, a spread of 1.21 eV. The first polarisation lies at 5° from c and the last perpendicular to the bc plane, 87° apart. In between, the strongest absorption falls back to 0.09 per μm, at 5.06 eV.", "Up to 12 eV, the mean ε₂, smoothed by 0.1 eV, has 6 peaks, of which the lowest in energy and the most prominent are 2.5 at 5.4 eV, 1.8 at 6.6 eV, 2.3 at 10.3 eV and 2.3 at 11.3 eV.", "The remaining notes are on the crystal's structure and ground state.", "The magnetic order is undecided, since the lowest states are too close to rank with confidence."]}, "run_times": {"this_property": ["HSE06 single point with band energies (54 atoms, 12 k-points, bands at 6 k-points, spin-polarised): 64 s on 32 vCPUs (AMD EPYC).", "r²SCAN+rVV10 single point with independent-particle optics (54 atoms, 72 k-points, 268 bands, k·p interpolation between the k-points, spin-polarised): 2.7 min on 16 vCPUs (AMD EPYC).", "r²SCAN+rVV10 single point with independent-particle optics (54 atoms, 72 k-points, 1 k-point for the optics, 71 empty bands, spin-polarised): 1.7 min on 16 vCPUs (AMD EPYC).", "Together these used 1.7 vCPU-hours."]}}